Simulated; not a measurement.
{"formula": "Ta2Nb5Ga", "space_group": "I4/mmm", "property": "optical response and colour of a metal", "method": {"name": "r²SCAN", "program": "dft", "known_error": "In our tests on 21 metals, its reflectance near 633 nm missed the measured one by 4 percentage points in the median, but by 19 to 28 in copper, TiN and AuAl₂, and in an earlier test by 38 in VN."}, "notes": ["The spectrum is that of independent particles, without local fields or spin–orbit coupling. The free electrons' damping isn't calculated, but taken as 0.1 eV. The transitions between bands are smeared by 0.1 eV, and their lifetimes, which would smooth peaks and dips, are left out.", "A reflectance is a flat surface's at normal incidence, and the colour is that of its mirror reflection in daylight. They and ε are means over polarisations. The film is free-standing and has that mean ε, and the sunlight is AM1.5G. The sphere is far smaller than the wavelength, and a value for a range is a mean over photon energy.", "The lowest plasmon is taken as the first energy at which ε₁ rises through zero with an ε₂ under 2, or under 5 if that zero is sharp. The strongest peak of energy loss can lie far higher. Over 8 eV ε₁ often grazes zero, so the plasmon can be many eV wide, and another zero could have counted. Its energy hasn't been tested against measurement."], "structure": {"cell": {"a": 4.642, "c": 13.194}, "sites": [["Ta", "4e", 0, 0, 0.2477], ["Nb", "2a", 0, 0, 0], ["Nb", "8g", 0, 0.5, 0.1254], ["Ga", "2b", 0, 0, 0.5]], "relaxed_in": "r²SCAN", "starting_structure": "a calculated one from the Alexandria database"}, "values": {"unscreened_plasma_energy_of_free_electrons_eV": 4.4, "least_unscreened_plasma_energy_over_polarisations_eV": 3.78, "polarisation_of_plasmon_and_onset": "across c", "lowest_plasmon_eV": 20.71, "interband_onset_eV": null, "reflectance_percent": {"450 nm": 51, "550 nm": 60, "633 nm": 68, "650 nm": 68}, "permittivity_at_633_nm": {"ε1": -12, "ε2": 24}, "interband_ε2": {"0.5 eV": 101, "0.75 eV": 66, "1 eV": 64, "1.25 eV": 45, "1.5 eV": 38, "2 eV": 23, "3 eV": 16, "5 eV": 16}, "plasmonic_quality_−ε1/ε2_at_633_nm": 0.51, "colour_CIELAB": {"L*": 82, "a*": 2, "b*": 9, "C*": 10}, "sunlight_absorbed_by_an_opaque_piece_percent": 34, "daylight_through_a_10_nm_film_percent": 22, "width_of_hyperbolic_range_eV": 0.0, "absorption_of_a_small_sphere_in_water_um2_per_um3": {"400 to 700 nm": 14, "700 to 1350 nm": 3.2}, "mean_interband_ε2_from_800_to_2500_nm": 59}, "ground_state": {"method": "r²SCAN", "program": "dft", "energy_above_hull_meV_per_atom": 92, "magnetic_order": "none"}, "notes_on_the_results": {"notes": ["The free electrons' plasma energy is 4.40 eV (4.7 across c and 3.8 along c). The plasmon is given for light polarised across c, where the crystal conducts best. That polarisation's ε₁ first rises through zero at 2.67 eV, but with an ε₂ of 16 that is too damped to count as a plasmon. The lowest zero that is sharp, or has little loss, is the plasmon at 20.71 eV.", "For light polarised across c, the ε₂ of the transitions between bands is already over 1 at 0.3 eV, the lowest energy that is looked at, so no onset is given. A clear window, in which it stays under 1 just above the plasmon, is looked for only where the plasmon lies under 5 eV.", "At 633 nm, depending on the polarisation, it reflects 66% across c and 71% along c, a contrast of 6 points by the unrounded values.", "The absorption of a small sphere of it in water has no strong, clear peak between 0.5 and 5 eV, but rises to 34 μm² per μm³ by 5 eV. The sphere's plasmon needs ε₁ near −3.5 and a small ε₂.", "From 2.67 eV to 2.99 eV, ε₁ is negative for one polarisation and positive for another, and that is the widest of several such stretches. But to count as hyperbolic it has to be larger in size than ε₂ in both, and no such range is 0.05 eV wide. Within that stretch it comes nearest at 2.88 eV, where ε is 1.2 + 17i across c and −1.8 + 12i along c."]}, "run_times": {"this_property": ["r²SCAN single point with independent-particle optics (8 atoms, 400 k-points, 200-point k-mesh for the optics, 132 bands, k·p interpolation between the k-points): 1.7 min on 4 vCPUs (Intel Xeon)."]}}